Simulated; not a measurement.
{"fragment": "SiH3SiH2SiH2", "formula": "Si3H7", "covered_by": "I*, 8 in the cell, or 5.9 a nm²", "face": "C54-TiSi₂(111)", "about": "Part of a network of reactions for the thermal atomic layer deposition of TiSi2 on itself. The slab was cut from the crystal at rev-vdW-DF2's lattice (a = 4.805, b = 8.267, c = 8.541 Å), and is 6.9 Å thick, with its lowest 42% of atoms held and Si outermost. In rev-vdW-DF2 it had the lowest surface energy of 26 endings of 9 low-index faces that aren't polar, each in its smallest cell, at chemical potentials midway between those of the film's equilibria with its two neighbouring solids. In rev-vdW-DF2's tests of this slab with Cl, CO and an adatom, a finer k-mesh than the energies' moved an energy of adsorption by up to 0.01 eV (1.1%), a wider cell (where the site was the same) by 0.006 eV (0.5%), and more held layers by 0.04 eV (3.5%), where the percentages are of those energies' mean size. The film is taken to be this form of the crystal, though it may grow in another, or be amorphous.", "method": "Plane-wave PAW DFT in our DFT code. rev-vdW-DF2 made the structures and vibrations, from starts that learned potentials proposed, and r²SCAN+rVV10, optB88-vdW and RPBE are single points on those structures. optB88-vdW is close kin to rev-vdW-DF2, so their agreement shows little. RPBE has no dispersion, so it binds large fragments too weakly, to the slab and to each other. A star marks what is adsorbed. Energies are electronic, with no zero-point energy unless they say so. PET-MAD ran with D3 dispersion. The slab is Ti24Si48, with its lowest 30 atoms held, in a cell of 1.36 nm² by 27.5 Å, with a dipole correction. Its k-mesh is 2×2 shifted for structures and 3×3 for energies, which are extrapolated from a Gaussian smearing of 0.2 eV. Each energy had a search for lower electronic states. rev-vdW-DF2's also tested for a magnet, and the other methods have spin only where it found one. In a bond or a structure the slab's atoms are marked (s) and the layer's (l), and z is from the slab's highest atom under the layer alone. Atoms count as bonded within 1.22 times the sum of their covalent radii plus 0.1 Å, and hollows of different stacking aren't told apart. Wavenumbers are with the slab held still, so by the reduced mass the stretch of a bond to one of its atoms is too low, by up to about half where that atom is much the lighter. The layer is held still too, so the stretch of a heavy atom's bond to one of its light atoms can be several times too low. The layer's copies are spectators, and whatever the equation names is added to them. Every structure has that same count, which stay whole on the slab but are arranged anew, and its energy is taken against the layer alone, as its own search arranged it, which needn't be the lowest way. What is added can squeeze the spectators into the rest of a small cell, which can cost more than on a wide face at this coverage. Only a metal atom that is added, bare or in a complex, may bond to spectators, and not if one of its ligands is their like. Any other bond to one counts as another species, and so as another step. Whether such a layer would form, or last at a process's temperature, isn't tested here.", "the_layer_alone_in_rev-vdW-DF2": {"copies_by_their_bonds": {"I to 1 Si and 1 Ti": 6, "I to 1 Si": 2}}, "known_errors": ["Against 9 binding energies of H, O and small molecules on Ru, Rh and Ir, derived from measurements, the mean absolute error was 0.33 eV (29% of the mean size) in rev-vdW-DF2, 0.49 (43%) in r²SCAN+rVV10, 0.33 (29%) in optB88-vdW and 0.29 (25%) in RPBE. In rev-vdW-DF2, all of them were too strong. RPBE's error is mostly that of NH₃ and two alkanes, which it binds too weakly or not at all. In rev-vdW-DF2, 7 differences between them of over 0.2 eV (0.61 on average) were 25% off, and 100% had the right sign. So rev-vdW-DF2 missed our pass mark (0.2 eV and 25%, with differences under 50% off and 85% right in sign). Trends between faces are barely tested. No measured case had a halogen, a precursor or a large ligand, or was on Mo or a compound.", "That check is of clean faces. Among spectators only two values were checked, water's binding among O on Ru and CO's barrier to burning among O on Rh (with 0.44 of a layer, against the measured 0.5), and the mean absolute error was 0.18 eV (20% of the mean size) in rev-vdW-DF2, 0.33 (37%) in r²SCAN+rVV10, 0.18 (21%) in optB88-vdW and 0.27 (30%) in RPBE. These are too few for a pass.", "A lower arrangement may exist. A fragment that is no step's reactant has seldom had such a start.", "Of 161 random states and tops on covered faces, a search twice as long from another seed found one lower by over 0.1 eV for 29 (18%), by 1.12 eV at most, and only a higher one for 25. It found one for 1 of the 2 that had none.", "In 14 random cases with no spin in the narrower cells, VASP's r²SCAN+rVV10 gave the saddles' heights over their two ends within 0.008 eV of this program's on average (1.0% of their mean size), and 0.04 eV at worst."], "search": "The learned potential PET-MAD relaxed 124 starts, and then 96 changes to the lowest. Some were set aside, as a spectator rose out of contact with the slab (31 starts); it bonded to a spectator (22 starts); two spectators came within bonding distance (5 starts); one of the slab's atoms left its site (5 starts); it broke up (5 starts). Another learned potential relaxed the lowest again. DFT relaxed 5 of the proposed structures.", "reaction": "3 SiH4(g) → SiH3SiH2SiH2* + 2.5 H2(g)", "its_energy_eV": {"covered": {"rev-vdW-DF2": -0.57, "r²SCAN+rVV10": -0.44, "optB88-vdW": -0.45, "RPBE": 0.99, "range": "1.56 eV, 255% of their mean size (0.13 eV without RPBE)", "signs": "differ, but only by RPBE's"}, "clean": {"rev-vdW-DF2": -0.8, "r²SCAN+rVV10": -0.8, "optB88-vdW": -0.6, "RPBE": 0.43}}, "rise_from_the_clean_face_eV": {"rev-vdW-DF2": 0.23, "r²SCAN+rVV10": 0.36, "optB88-vdW": 0.16, "RPBE": 0.57, "range": "0.41 eV, 124% of their mean size (0.20 eV without RPBE)", "signs": "agree"}, "in_rev-vdW-DF2": {"bonded": "Si to 1 Si and 2 Ti; H to 1 Ti (×2)", "bonded_on_the_clean_face": "Si to 1 Si and 1 Ti; Si to 1 Ti; H to 1 Si and 1 Ti", "bonds_to_the_slab_Å": {"Si1–Si(s)": [2.39], "Si1–Ti(s)": [2.62, 2.74], "H2–Ti(s)": [1.81], "H3–Ti(s)": [1.86]}, "own_bonds_Å": {"Si1–H2": 1.71, "Si1–H3": 1.62, "Si1–Si4": 2.39, "Si4–H5": 1.51, "Si4–H6": 1.5, "Si4–Si7": 2.35, "Si7–H8": 1.49, "Si7–H9": 1.5, "Si7–H10": 1.49}, "bader_charge_e": -0.39, "bader_charges_e": {"Si1": 0.69, "Si4": 1.29, "Si7": 2.0}, "work_function_eV": {"the_layer_alone": 4.99, "with_it": 4.97}, "wavenumbers_cm-1": "66 74 114 130 140 147 212 247 354 357 451 461 491 498 520 658 682 844 880 910 913 954 1249 1442 1467 2078 2127 2138 2160 2173", "to_the_nearest_spectators_Å": ["H6–I(l) 3.15", "H5–I(l) 3.22", "Si1–I(l) 3.73"], "structure_Å": "Si1 0.00 0.00 0.26; H2 -1.34 -1.07 0.36; H3 1.55 -0.12 -0.20; Si4 0.31 -0.68 2.52; H5 0.72 -2.12 2.38; H6 -1.09 -0.70 3.05; Si7 1.64 0.31 4.20; H8 1.27 1.73 4.45; H9 1.35 -0.49 5.43; H10 3.10 0.22 3.93; Ti(s) 1.44 -0.36 -2.04; Ti(s) -1.62 -1.21 -1.41; Si(s) -0.83 2.24 0.16; I(l) -3.95 -1.83 2.40; I(l) 0.77 -5.23 1.53; I(l) 2.70 2.36 1.27"}, "doubts": ["Some of these results are doubtful; see the notes after them."], "notes_on_the_results": {"doubts": ["SiH3SiH2SiH2*, with the layer, moves an atom of the slab by about 1.35 Å, so it doesn't simply lie on the face as that was cut.", "In rev-vdW-DF2 1 of 5 starts of SiH3SiH2SiH2* didn't stay as they were. The lowest of those became SiH3SiH2SiH* + H*, 0.11 eV below the given state, which may be short-lived."]}, "run_times": ["a search for a fragment's layers with the learned potential PET-MAD (90 atoms): 1,979 s on 16 vCPUs (AMD EPYC).", "anneals by molecular dynamics, and relaxations with a learned potential, and not DFT (80 atoms): 102 s on one shared H100.", "relaxations with a learned potential, and not DFT, 2 runs (80 to 90 atoms): 1 s each on one shared H100.", "rev-vdW-DF2 relaxation of a slab in our DFT code, 10 runs (80 to 90 atoms): 59 to 295 s each on 16 vCPUs (AMD EPYC, Intel Xeon).", "rev-vdW-DF2 single point on a slab in our DFT code, with a search for lower electronic states, 4 runs (80 to 90 atoms): 53 to 320 s each on 16 vCPUs (AMD EPYC, Intel Xeon).", "a search for a fragment's poses with the learned potential PET-MAD (82 atoms): 626 s on 16 vCPUs (AMD EPYC).", "a search for a fragment's poses among spectators with the learned potential PET-MAD (90 atoms): 586 s on 16 vCPUs (AMD EPYC).", "r²SCAN+rVV10 single point on a slab in our DFT code, with a search for lower electronic states, 2 runs (80 to 90 atoms): 115 to 117 s each on 16 vCPUs (AMD EPYC).", "optB88-vdW single point on a slab in our DFT code, with a search for lower electronic states, 2 runs (80 to 90 atoms): 125 to 127 s each on 16 vCPUs (Intel Xeon).", "RPBE single point on a slab in our DFT code, with a search for lower electronic states, 2 runs (80 to 90 atoms): 45 to 54 s each on 16 vCPUs (AMD EPYC).", "rev-vdW-DF2 force constants of an adsorbate by finite differences in our DFT code, 2 runs (90 atoms): 366 to 405 s each on 16 vCPUs (AMD EPYC)."]}